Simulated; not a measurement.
{"formula": "KEuMnO3", "space_group": "Cmcm", "property": "effective masses", "method": {"name": "r²SCAN+U without spin–orbit coupling or phonons, as the bare bands' conductivity masses, averaged over each edge's carriers at 300 K", "program": "The DFT code and BoltzTraP2 26.3.1"}, "notes": ["A carrier's mass is the harmonic mean over directions.", "The distance to the next band is the least at one k-point, among the states within 0.1 eV of the edge.", "Spin–orbit coupling on its heavy atoms can change the masses markedly.", "The moments are held in their order, which a real crystal may have lost at 300 K. Another order, even of nearly the same energy, can halve or double a heavy mass.", "Values are capped at 50 mₑ. A heavier mass is only rough, and the interpolation's noise can make it far too light.", "These masses can depend strongly on the U, and with the same U two codes differed by a quarter in one of our tests. Real carriers in such a crystal may hop as small polarons, which are left out.", "The remaining notes are on the crystal's structure and ground state.", "r²SCAN puts Eu's filled 4f levels too high, which narrows the gap of a compound of divalent Eu or closes it, and its volume can be 5% too small. It also binds trivalent Eu too weakly, by about 0.6 eV for each Eu atom beyond its usual error, in our test against measurement.", "Beside the open 4f shell of trivalent Ce, Eu or Yb, the gap in r²SCAN+U usually opens at the 4f levels, and was 4 to 8 times too narrow in our tests on five oxides.", "r²SCAN+U can choose the wrong magnetic order, or give one to a crystal that really has none."], "caution": "Some of these results are doubtful; see the notes after them.", "values": {"electron_mass_mₑ": 11, "electron_masses_by_direction_mₑ": {"along c": 4.5, "along a": 21, "along b": "over 50"}, "electron_density_of_states_mass_mₑ": 12, "effective_density_of_conduction_states_at_300_K_per_cm3": 1.1e+21, "distance_to_the_next_conduction_band_of_its_spin_eV": 0.0, "hole_mass_mₑ": 7.1, "hole_masses_by_direction_mₑ": {"along c": 3.6, "along b": 13, "along a": 15}, "hole_density_of_states_mass_mₑ": 8.8, "effective_density_of_valence_states_at_300_K_per_cm3": 6.6e+20, "distance_to_the_next_valence_band_of_its_spin_eV": 0.0}, "structure": {"cell": {"a": 3.613, "b": 12.027, "c": 9.764}, "sites": [["K", "4c", 0, 0.2684, 0.25], ["Eu", "4a", 0, 0, 0], ["Mn", "4c", 0, 0.54, 0.25], ["O", "4c", 0, 0.9549, 0.25], ["O", "8f", 0, 0.3908, 0.5703]], "relaxed_in": "r²SCAN+U (U = 1.7 eV on Mn)", "starting_structure": "a calculated one from the Open Quantum Materials Database"}, "ground_state": {"method": "r²SCAN+U", "program": "dft", "energy_above_hull_meV_per_atom": 137, "magnetic_order": "antiferromagnetic"}, "notes_on_the_results": {"notes": ["Electrons: 4.46 mₑ along c, 20.8 along a and 210 along b, with a harmonic mean of 10.8. Their density-of-states mass, with all bands and valleys, is 12.4 mₑ. At the edge's own wavevector, the next band of its spin lies 0.13 eV higher. Among the states within 0.1 eV of the edge, that vertical distance falls to zero.", "The gap of these bands, 0.29 eV, is well under HSE06's, 1.72, but HSE06 can overstate the gaps of such compounds, so either may be the nearer.", "The real crystal may be a metal, without these band edges.", "The magnetic cell is twice as large as the crystal's primitive cell. That folds the bands, so the next band can be the same one, brought from another wavevector.", "The remaining notes are on the crystal's structure and ground state.", "Its Eu has a moment of about 6 μB, which marks it as trivalent, or nearly so. The real trivalent ion has no moment in its ground state, since its orbital moment, which is left out here, cancels its spin. r²SCAN+U also puts its one empty majority-spin 4f level at or just above the Fermi level, which closes any real gap or makes it far too narrow.", "In its magnetic order, a distortion strains the crystal by up to 0.3% and shifts atoms by up to 0.03 Å, which is averaged out in the structure that is given."], "on_the_method": {"known_error": "We have no test on magnets or on bands as narrow as its electrons' and holes', whose masses depend strongly on the functional and the U, and whose real carriers often hop as small polarons."}}, "run_times": {"this_property": ["r²SCAN+U single point with band energies, 6 runs (24 atoms, 90 k-points, spin-polarised): from 12 s (bands at 2 k-points) to 2.8 min (bands at 267 k-points) on 16 vCPUs, summing to 7.2 min.", "BoltzTraP2, band interpolation and Boltzmann transport (24 atoms, 12 bands, 423 irreducible k-points): 5 s on 4 vCPUs (AMD EPYC).", "Together these used 1.9 vCPU-hours."]}}